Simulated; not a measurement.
{"formula": "C6H10N18O4", "space_group": "P2_1/c", "property": "Bader charges", "method": {"name": "r²SCAN+rVV10, with Bader's analysis of the density", "program": "our DFT code", "known_error": "In our tests on over 100 crystals, our DFT code's and VASP's mean charges of an element differed by 0.01 e in the median, and by about 0.3 e at most, in perchlorates, where our DFT code's match a calculation with all the electrons."}, "notes": ["Sites are numbered by element in the order of the structure's list, and are given only where an element's atoms differ by 0.05 e or more.", "A Bader charge is not an oxidation state: in a salt it's usually smaller, and in an alloy it also counts how the atoms share the space.", "Our own script averages the atoms' charges, and gives any maximum of the density on a bond between two like atoms of a non-metal or metalloid to those atoms.", "The remaining notes are on the crystal's structure and ground state.", "In a crystal of molecules, the gap in r²SCAN+rVV10 was typically 35 to 45% narrower than by G₀W₀ in our tests."], "structure": {"cell": {"a": 9.217, "b": 5.453, "c": 14.808, "beta": 100.77}, "sites": [["C", "4e", 0.0231, 0.0932, 0.4736], ["C", "4e", 0.0779, 0.5858, 0.1107], ["C", "4e", 0.2356, 0.1103, 0.009], ["H", "4e", 0.3166, 0.1025, 0.2174], ["H", "4e", 0.3132, 0.2201, 0.8082], ["H", "4e", 0.3926, 0.6165, 0.8575], ["H", "4e", 0.4722, 0.5931, 0.1154], ["H", "4e", 0.4775, 0.0988, 0.7082], ["O", "4e", 0.0235, 0.5614, 0.6773], ["O", "4e", 0.1986, 0.7085, 0.2519], ["N", "4e", 0.1008, 0.754, 0.1861], ["N", "4e", 0.145, 0.1973, 0.5269], ["N", "4e", 0.177, 0.0889, 0.6094], ["N", "4e", 0.2727, 0.0664, 0.9282], ["N", "4e", 0.2921, 0.5494, 0.5739], ["N", "4e", 0.3551, 0.6358, 0.4435], ["N", "4e", 0.3667, 0.7035, 0.5298], ["N", "4e", 0.3806, 0.1914, 0.271], ["N", "4e", 0.4591, 0.0058, 0.3301]], "relaxed_in": "r²SCAN+rVV10", "starting_structure": "a measured one from the Crystallography Open Database"}, "values": {"mean_charges_e": {"C": 1.0, "H": 0.49, "O": -0.47, "N": -0.5}, "charges_of_unlike_sites_e": {"C1": 0.49, "C2": 0.99, "C3": 1.52, "H1": 0.44, "H2": 0.47, "H3": 0.5, "H4": 0.51, "H5": 0.51, "N1": 0.36, "N2": -0.89, "N3": -0.61, "N4": -0.69, "N5": -0.71, "N6": -0.15, "N7": -0.18, "N8": -0.76, "N9": -0.85}, "mean_basin_volumes_Å3": {"C": 7.6, "H": 2.7, "O": 16.2, "N": 12.4}}, "ground_state": {"method": "r²SCAN+rVV10", "program": "our DFT code", "energy_above_hull_meV_per_atom": 483, "magnetic_order": "none"}, "run_times": {"this_property": ["Our DFT code, r²SCAN+rVV10 single point with Bader charges (76 atoms, 60 k-points): 58 s on 16 vCPUs (Intel Xeon)."]}}